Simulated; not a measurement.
{"formula": "CdZnGe2P4", "space_group": "I-4", "property": "point defect", "of": {"defect": "Zn on Cd's site"}, "method": {"name": "HSE06 supercell at one k-point, with the atoms held where r²SCAN left them after a search in PBEsol, and corrected for its size", "program": "VASP 6.6.1, with our DFT code for the band gap and the permittivities, and pydefect 0.10.1 for the correction", "known_error": "This sort of defect wasn't checked systematically, but donors' levels deeper than 0.1 eV were 0.3 eV from measured ones on average, and anion vacancies' 0.5 eV."}, "notes": ["Charges from +2 to −2 were calculated, in a supercell of 48 atoms whose images lie 10.4 Å apart. There, at one mean-value k-point, away from Γ, VASP relaxed 14 defect structures with PBEsol, and then, with r²SCAN, the best at each charge that the defect held. A relaxation stops, often at its first step in the second functional, once it is predicted to gain under 4 meV more in the first or 8 meV in the second, and that gain is counted. One that runs out of steps may have up to 50 meV left. The size correction (after Kumagai and Oba) uses a static permittivity of 12.8 to 12.9 by axis.", "VASP then ran HSE06 on one of the defect's structures and on the perfect cell, with the atoms held. Those are the states that were stable in r²SCAN or might become so, and the hybrid hasn't tested any other charge. The valence-band top is the perfect cell's highest level, moved by r²SCAN's step from its k-point to the true top, and the gap of 1.8 eV is HSE06's by our DFT code.", "An electron that might trap itself beside it wasn't sought. Only the nearest neighbours are listed, so longer bonds may be left out.", "The remaining notes are on the crystal's structure and ground state.", "The gap in r²SCAN is typically 20 to 30% too narrow, by our tests."], "structure": {"cell": {"a": 5.594, "c": 10.817}, "sites": [["Cd", "2a", 0, 0, 0], ["Zn", "2c", 0, 0.5, 0.25], ["Ge", "2b", 0, 0, 0.5], ["Ge", "2d", 0, 0.5, 0.75], ["P", "8g", 0.2311, 0.2379, 0.6302]], "relaxed_in": "r²SCAN", "starting_structure": "a calculated one from the Open Quantum Materials Database"}, "values": {"host_band_gap_eV": 1.84, "stable_charges": [0], "transition_levels": []}, "ground_state": {"method": "r²SCAN", "program": "our DFT code", "energy_above_hull_meV_per_atom": 12, "magnetic_order": "none"}, "notes_on_the_results": {"notes": ["The defect is neutral at every Fermi level, with no level found in the gap. No positive state was found to be stable in the gap. No negative state was found to be stable in the gap.", "Counting from the valence-band top, the study from r²SCAN's energies, in the same gap, has no level in the gap.", "At a charge of 0, it has 4 P at 2.39 Å, where Cd had 4 P at 2.53 Å."]}, "run_times": {"this_property": ["Our DFT code, r²SCAN single point (8 atoms, 4×4×4 k-mesh): 5 s on 4 vCPUs (Intel Xeon 6975P-C).", "Our DFT code, HSE06 single point with band energies (8 atoms, 5×5×5 k-mesh, bands at 2 k-points): 71 s on 16 vCPUs (AMD EPYC).", "Our DFT code, r²SCAN single point with band energies (8 atoms, 128 k-points, bands at 4 k-points): 6 s on 4 vCPUs (AMD EPYC).", "Our DFT code, r²SCAN DFPT Γ-point phonons, permittivity and Born charges with their ground state (8 atoms, 128 k-points, 9×9×9 k-mesh for the density and further k-points of its own for the field's response): 1.7 min on 16 vCPUs (AMD EPYC).", "pydefect, finite-size charge corrections, 13 runs: 2 to 3 s each on 4 vCPUs (AMD EPYC), summing to 34 s.", "Its runs, timed or not, include those on the perfect crystal, and the semilocal search for the defect's structures."]}}